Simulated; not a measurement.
{"formula": "B3S3Br3", "space_group": "P2_1/c", "property": "refractive index and optical absorption", "method": {"name": "r²SCAN+rVV10 by independent particles, moved to HSE06's gap, without excitons, local fields, phonons or spin–orbit coupling", "program": "dft", "known_error": "In our tests on three crystals of molecules or rare-gas atoms the refractive index was 6 to 9% too high, partly because their relaxed cells are denser than the measured ones."}, "notes": ["Local fields, which are strong in a molecule or a molecular ion, would lower the index most along its bonds, and can halve the birefringence.", "The onsets rest on HSE06's gap, which is too narrow in such crystals, and leave out excitons, which lower a real edge and so take back much of that error, or reverse it. In our two tests, that gap lay 0.3 and 0.4 eV above the measured edge of absorption.", "Coordinates of k are in the reciprocal axes of the conventional cell.", "The remaining notes are on the crystal's structure and ground state.", "In a crystal of molecules, the gap in r²SCAN+rVV10 was typically 35 to 45% narrower than by G₀W₀ in our tests."], "structure": {"cell": {"a": 13.724, "b": 4.012, "c": 17.821, "beta": 115.58}, "sites": [["B", "4e", 0.1215, 0.2098, 0.1664], ["B", "4e", 0.2612, 0.0294, 0.5941], ["B", "4e", 0.3345, 0.0218, 0.7746], ["S", "4e", 0.132, 0.2157, 0.5707], ["S", "4e", 0.2155, 0.2171, 0.7731], ["S", "4e", 0.3704, 0.588, 0.1919], ["Br", "4e", 0.012, 0.508, 0.3477], ["Br", "4e", 0.2869, 0.5596, -0.0017], ["Br", "4e", 0.4429, 0.5834, 0.3841]], "relaxed_in": "r²SCAN+rVV10", "starting_structure": "a measured one from the Crystallography Open Database"}, "values": {"refractive_index_at_long_wavelengths": 1.94, "electronic_permittivity": 3.76, "refractive_index_at_589_nm": 2.0, "refractive_index_at_589_nm_by_polarisation": {"along b": 1.8, "at 11° from a": 2.06, "at 15° from c": 2.13}, "birefringence_at_long_wavelengths": 0.292, "birefringence_at_589_nm": 0.327, "abbe_number": 22, "onset_of_direct_absorption_at_1_per_μm_eV": 4.63, "onset_above_band_gap_eV": 0.22, "onset_of_direct_absorption_at_10_per_μm_eV": 4.78, "direct_absorption_at_589_nm_per_μm": 0, "efficiency_of_an_ideal_solar_cell_0.5_μm_thick_by_direct_absorption_percent": 0.0}, "ground_state": {"method": "r²SCAN+rVV10", "program": "dft", "energy_above_hull_meV_per_atom": 0, "magnetic_order": "none"}, "notes_on_the_results": {"notes": ["Every transition is moved up by 0.77 eV, which makes the least direct gap 4.48 eV, as in HSE06. The band gap in HSE06 is 4.41 eV, and without phonons nothing is absorbed between the two.", "The transition across r²SCAN+rVV10's least direct gap, at the zone-boundary point k = (0.5, 0, 0), is weak: its Kane energy 2|p|²/m is 0.03 eV, as a mean over polarisations. The first transition at that point whose mean Kane energy is 1 eV or more lies 0.33 eV higher.", "The polarisations' onsets lie close together: their spread, from where one reaches 1 per μm to where all do, is 0.07 eV.", "Up to 11 eV, the mean ε₂, smoothed by 0.1 eV, has peaks of 9.1 at 5.1 eV, 5.8 at 8.8 eV and 6.2 at 9.8 eV.", "The remaining notes are on the crystal's structure and ground state.", "Its volume ends 6% smaller than in the measured structure from which it began. The calculation leaves out thermal and zero-point expansion."]}, "run_times": {"this_property": ["HSE06 single point with band energies (36 atoms, 15 k-points, bands at 9 k-points): 40 s on 32 vCPUs (AMD EPYC).", "r²SCAN+rVV10 single point with independent-particle optics (36 atoms, 24 k-points, 12-point k-mesh for the optics, 257 bands, k·p interpolation between the k-points): 45 s on 16 vCPUs (AMD EPYC).", "r²SCAN+rVV10 single point with independent-particle optics (36 atoms, 24 k-points, 1 k-point for the optics, 81 empty bands): 29 s on 16 vCPUs (AMD EPYC).", "Together these used 41 vCPU-minutes."]}}